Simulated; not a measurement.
{"formula": "Ag2Cr2O7", "space_group": "P-1", "property": "spin–orbit splittings at the band edges", "method": {"name": "r²SCAN with spin–orbit coupling", "program": "dft", "known_error": "In our tests on 11 semiconductors with no atom heavier than tellurium, r²SCAN's split-off energies were typically 5% under the measured ones (in Carrier and Wei, arXiv:cond-mat/0403409), while its gaps are usually too narrow, and its spin splittings have had only one test against measurement (Sakano et al., arXiv:1205.3005)."}, "notes": ["The bands, and so the gap, were made self-consistent with spin–orbit coupling, with no atom moved.", "The crystal has an inversion, which with time reversal keeps every level twofold, so no band's spins are split.", "Coordinates of k are in the reciprocal axes of the conventional cell.", "The remaining notes are on the crystal's structure and ground state.", "The gap in r²SCAN is typically 20 to 30% too narrow, by our tests."], "structure": {"cell": {"a": 6.529, "b": 6.843, "c": 7.091, "alpha": 91.83, "beta": 112.16, "gamma": 94.39}, "sites": [["Ag", "2i", 0.2327, 0.1306, 0.4544], ["Ag", "2i", 0.2549, 0.6505, 0.181], ["Cr", "2i", 0.2555, 0.1594, 0.9809], ["Cr", "2i", 0.3, 0.6559, 0.6852], ["O", "2i", 0.0463, 0.6394, 0.6637], ["O", "2i", 0.1278, 0.3508, -0.0031], ["O", "2i", 0.1666, 0.0674, 0.7485], ["O", "2i", 0.231, 0.0016, 0.1398], ["O", "2i", 0.343, 0.7955, 0.5174], ["O", "2i", 0.3882, 0.4424, 0.6659], ["O", "2i", 0.4609, 0.7566, 0.9358]], "relaxed_in": "r²SCAN", "starting_structure": "a measured one from the Crystallography Open Database"}, "values": {"r²SCAN_gap_without_the_coupling_eV": 1.46, "r²SCAN_gap_with_the_coupling_eV": 1.43, "valence_top_at": "near k = (−0.06, 0.08, 0.35)", "conduction_bottom_at": "near k = (0.17, 0.25, 0)", "valence_spin_splitting_meV": 0, "valence_spin_splitting_coefficient_α_eV_Å": 0, "conduction_spin_splitting_meV": 0, "conduction_spin_splitting_coefficient_α_eV_Å": 0}, "ground_state": {"method": "r²SCAN", "program": "dft", "energy_above_hull_meV_per_atom": 0, "magnetic_order": "none"}, "notes_on_the_results": {"notes": ["Without the coupling, neither edge is a threefold level that lies clear of the other bands, so no split-off energy is given."]}, "run_times": {"this_property": ["r²SCAN+SOC single point with band energies (22 atoms, 36 k-points, with a search for the band edges over many further k-points): 31 s on 16 vCPUs (AMD EPYC)."]}}